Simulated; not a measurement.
{"material": "amorphous SiO₂/largely crystalline HfO₂ with an oxide layer of 75% B and 25% Ba", "family": "dipole layers between amorphous silica and largely crystalline hafnia", "design": {"dopant": "B", "codopant": "Ba", "share": 25}, "added_cations_1e14_per_cm2": {"B": 5.44, "Ba": 1.81}, "method": "Learned potentials made this structure. NEP89 quenched the two films, and PET-MAD relaxed them, and then, with every mass set to 25 u, melted the middle of the stack at 5000 K, held it at 3200 K for 4.5 ps, cooled it to 1400 K in 9 ps and then to 100 K, and relaxed it. r²SCAN at 500 eV (PAW, Γ point, dipole correction) then relaxed it for up to 12 steps, towards 0.12 eV/Å. Atoms tagged 0 stayed where the potentials put them, and those tagged 2 moved as one body. The undoped stacks' and crystalline oxides' values were calculated beforehand in the DFT code, with the same PAW files. A threshold shift is the vacuum step of a blank, which is the same stack with a layer of HfO₂, less this stack's.", "check_against_measurements": "This method missed its check: for six elements, differences between mean shifts were 0.32 V off, where 0.25 was allowed and predicting no change gives 0.44. That supports a large change's direction, and not its size. The other quantities are unchecked. No measured shift was compared for B. No measured shift was compared for Ba.", "limits": "There is no silicon channel, gate metal or fixed charge, and the layer was put at the interface by hand. The potentials have no explicit long-range electrostatics. PET-MAD's energies favour large dipoles more than r²SCAN's do, so it probably exaggerates differences between layers. The slab's free faces can set its gap. The melt's height is fixed by an assumed volume for each oxide, which the added thickness mostly repeats.", "note": "This is one small glass. Its step scatters from glass to glass by 0.6 to 1.2 V, depending on the layer, so only the mean of many is a prediction. A state's shares are as the DFT code divides it among the atoms, and another division would give other shares.", "zero_of_the_shifts": "The blank only adds HfO₂ to HfO₂, which should shift nothing, yet its vacuum step lies 0.26 ± 0.05 V from that of the stack with no layer, for an unknown cause. So the zero of these shifts is unsure by about that much, and those from the blank were mostly more negative than the measured ones.", "threshold_shift_of_all_cells_V": {"mean": -0.662, "standard_error": 0.083, "cells": 128, "mean_from_the_stack_with_no_layer": -0.397}, "r2SCAN": {"vacuum_step_hafnia_less_silica_eV": -1.091, "slab_gap_eV": 4.087, "highest_filled_state_shares": {"O": 0.94, "Si": 0.01, "Hf": 0.0, "B": 0.04, "Ba": 0.01}, "lowest_empty_state_shares": {"O": 0.39, "Si": 0.0, "Hf": 0.61, "B": 0.0, "Ba": 0.0}, "threshold_shift_V": -0.815, "largest_force_left_eV_per_angstrom": 0.069, "dopants": {"B": {"effective_coordination_number": 2.96, "oxygen_bond_angstrom": 1.371, "share_of_its_oxygens_on_Si": 0.25, "share_of_its_oxygens_on_Hf": 0.56}, "Ba": {"effective_coordination_number": 5.87, "oxygen_bond_angstrom": 2.839, "share_of_its_oxygens_on_Si": 0.15, "share_of_its_oxygens_on_Hf": 0.77}}, "Si_O_Si_bridges": 46, "oxygens_on_one_Si": 4, "O_O_bonds": 0}, "structure_from_the_learned_potentials": {"cell_angstrom": [10.5, 10.5, 29.0], "elements": "O O O O O Si O Si O O O O Si O Si O Si O Si O O O O Si O Si Si Si O Si O O O Si O Si Si O Si Si O O Si O O Si O Si O O O O O O O Si Si O O O O Si O O O O O O Si O O Si O Hf O O O O Hf Hf O O Hf O O Hf O O Hf O Hf O O O O O Hf O Hf O O O O O O O Hf O O O Hf Hf Hf O O Hf O Hf Hf O O O Hf Hf Hf O O O O O O Hf Hf Hf O O Hf O O O O O O Hf O B O O Ba B O B O O O B B O O O Ba O B", "tags": "0001011101010110011000000001011011100000001011011100110001011111101111011222212112112211212122221211222212212112211212122211112221121112111112121111111111111111111", "positions_angstrom": [[1.98, 3.914, 7.902], [7.871, 2.614, 8.02], [5.545, 5.747, 6.524], [5.166, 7.726, 10.266], [4.013, 0.08, 5.944], [0.316, 1.27, 11.036], [3.421, 5.944, 9.646], [0.794, 4.383, 11.569], [9.98, 6.447, 5.142], [8.67, 2.548, 12.965], [4.756, 4.007, 8.292], [5.591, 1.387, 10.743], [0.583, 4.335, 8.632], [6.772, 9.644, 10.094], [3.592, 7.44, 10.347], [0.914, 9.46, 8.882], [7.845, 2.907, 6.405], [0.737, 2.776, 11.452], [2.237, 10.179, 9.373], [8.814, 4.104, 5.884], [8.344, 1.584, 5.57], [6.611, 7.559, 8.201], [1.002, 4.284, 5.488], [5.262, 9.753, 6.56], [1.362, 9.98, 6.368], [8.335, 0.04, 6.092], [10.143, 5.045, 5.983], [8.858, 0.929, 12.98], [5.351, 8.254, 5.937], [5.716, 4.694, 12.221], [10.31, 0.494, 12.364], [2.798, 0.661, 8.196], [9.867, 4.796, 12.245], [6.273, 0.034, 11.365], [3.553, 4.858, 15.332], [9.176, 7.733, 5.781], [5.084, 4.227, 6.722], [10.095, 8.07, 7.077], [2.203, 3.553, 6.314], [0.196, 9.522, 7.433], [6.27, 3.27, 6.154], [4.989, 9.603, 8.147], [4.448, 2.245, 11.549], [9.394, 0.018, 7.347], [9.414, 1.187, 10.132], [4.303, 4.546, 9.725], [2.123, 1.965, 6.009], [3.075, 6.111, 12.85], [7.594, 0.292, 12.243], [5.621, 4.899, 10.613], [6.756, 10.362, 6.431], [8.835, 9.25, 5.163], [2.921, 7.332, 11.805], [5.167, 9.899, 12.377], [10.26, 2.956, 8.804], [2.582, 0.539, 6.596], [6.294, 7.138, 6.654], [3.056, 8.868, 9.798], [7.734, 7.048, 5.973], [4.655, 5.714, 12.905], [8.254, 3.495, 10.517], [8.517, 3.904, 12.085], [7.281, 4.808, 12.65], [2.07, 4.904, 12.409], [3.602, 1.21, 12.46], [10.331, 5.324, 7.585], [3.639, 3.25, 10.521], [0.814, 5.016, 10.07], [8.825, 2.513, 9.346], [5.245, 3.197, 12.597], [3.7, 4.014, 5.906], [5.892, 8.656, 9.163], [3.716, 10.163, 14.287], [1.793, 7.333, 22.33], [5.29, 0.65, 23.858], [0.042, 0.963, 22.031], [5.289, 3.457, 23.796], [1.834, 2.215, 20.19], [8.794, 2.083, 22.325], [7.654, 3.602, 16.124], [0.801, 9.608, 17.909], [1.79, 0.65, 23.853], [3.403, 3.539, 19.682], [7.438, 2.759, 17.935], [5.294, 8.71, 23.804], [5.294, 7.334, 22.334], [1.457, 3.286, 15.989], [3.703, 10.495, 18.638], [3.544, 9.998, 23.429], [1.659, 4.726, 19.875], [0.044, 10.0, 23.427], [10.461, 7.074, 18.337], [3.542, 0.964, 22.038], [8.793, 5.898, 23.855], [5.288, 5.896, 23.857], [7.047, 8.742, 21.852], [1.784, 0.737, 18.582], [0.042, 6.216, 22.036], [8.551, 0.988, 18.494], [5.29, 7.954, 20.088], [1.791, 5.896, 23.851], [3.542, 6.217, 22.035], [1.789, 3.457, 23.79], [7.042, 6.218, 22.042], [8.7, 2.278, 20.219], [3.536, 3.486, 21.84], [0.04, 4.746, 23.42], [6.72, 0.105, 18.787], [0.042, 8.737, 21.849], [8.108, 5.413, 16.738], [0.049, 3.474, 19.626], [3.538, 4.747, 23.422], [5.291, 2.082, 22.328], [8.94, 4.735, 19.696], [7.092, 7.745, 18.112], [7.044, 10.0, 23.434], [5.261, 2.741, 20.095], [1.791, 2.082, 22.322], [7.174, 8.939, 19.732], [1.796, 8.708, 23.799], [8.791, 3.458, 23.794], [0.037, 3.488, 21.837], [1.843, 6.166, 18.427], [5.241, 6.654, 18.197], [0.123, 8.716, 19.631], [9.032, 9.992, 19.717], [7.04, 3.491, 21.842], [7.043, 0.968, 22.044], [8.794, 8.709, 23.807], [2.206, 1.059, 16.428], [2.912, 2.69, 17.856], [7.041, 4.748, 23.426], [7.096, 3.627, 19.768], [3.395, 8.906, 19.752], [8.738, 7.554, 20.204], [8.797, 0.651, 23.855], [8.579, 6.259, 18.421], [1.685, 10.006, 20.212], [3.84, 5.217, 18.698], [1.935, 6.286, 16.431], [10.488, 1.844, 18.388], [3.551, 8.74, 21.848], [7.365, 1.602, 15.428], [8.794, 7.336, 22.335], [2.554, 6.72, 14.254], [4.139, 0.054, 13.092], [8.751, 0.142, 16.719], [6.545, 5.394, 19.118], [5.02, 0.763, 16.515], [4.865, 4.958, 15.747], [1.708, 0.616, 10.563], [2.21, 2.399, 16.673], [0.316, 4.453, 17.73], [9.636, 3.386, 15.879], [1.826, 7.467, 20.148], [2.686, 5.936, 15.401], [0.256, 3.734, 16.532], [5.699, 3.892, 15.637], [9.072, 0.267, 14.441], [3.437, 7.679, 18.154], [1.361, 9.434, 15.221], [5.258, 6.144, 16.314], [8.372, 0.692, 15.553]]}, "structure_after_r2SCAN": {"cell_angstrom": [10.5, 10.5, 29.0], "elements": "O O O O O Si O Si O O O O Si O Si O Si O Si O O O O Si O Si Si Si O Si O O O Si O Si Si O Si Si O O Si O O Si O Si O O O O O O O Si Si O O O O Si O O O O O O Si O O Si O Hf O O O O Hf Hf O O Hf O O Hf O O Hf O Hf O O O O O Hf O Hf O O O O O O O Hf O O O Hf Hf Hf O O Hf O Hf Hf O O O Hf Hf Hf O O O O O O Hf Hf Hf O O Hf O O O O O O Hf O B O O Ba B O B O O O B B O O O Ba O B", "tags": "0001011101010110011000000001011011100000001011011100110001011111101111011222212112112211212122221211222212212112211212122211112221121112111112121111111111111111111", "positions_angstrom": [[1.98, 3.914, 7.902], [7.871, 2.614, 8.02], [5.545, 5.747, 6.524], [5.136, 7.716, 10.253], [4.013, 0.08, 5.944], [0.251, 1.302, 11.109], [3.377, 5.975, 9.595], [0.739, 4.414, 11.586], [9.98, 6.447, 5.142], [8.58, 2.623, 12.909], [4.756, 4.007, 8.292], [5.56, 1.41, 10.786], [0.583, 4.335, 8.632], [6.712, 9.647, 10.144], [3.559, 7.453, 10.344], [0.914, 9.46, 8.882], [7.845, 2.907, 6.405], [0.692, 2.808, 11.496], [2.208, 10.213, 9.399], [8.814, 4.104, 5.884], [8.344, 1.584, 5.57], [6.611, 7.559, 8.201], [1.002, 4.284, 5.488], [5.262, 9.753, 6.56], [1.362, 9.98, 6.368], [8.335, 0.04, 6.092], [10.143, 5.045, 5.983], [8.76, 1.018, 13.035], [5.351, 8.254, 5.937], [5.628, 4.753, 12.261], [10.228, 0.562, 12.46], [2.798, 0.661, 8.196], [9.807, 4.863, 12.226], [6.214, 0.045, 11.418], [3.138, 4.926, 15.422], [9.176, 7.733, 5.781], [5.084, 4.227, 6.722], [10.095, 8.07, 7.077], [2.203, 3.553, 6.314], [0.196, 9.522, 7.433], [6.27, 3.27, 6.154], [4.989, 9.603, 8.147], [4.405, 2.278, 11.564], [9.394, 0.018, 7.347], [9.36, 1.241, 10.187], [4.256, 4.571, 9.714], [2.123, 1.965, 6.009], [2.991, 6.147, 12.909], [7.543, 0.299, 12.287], [5.52, 4.975, 10.657], [6.756, 10.362, 6.431], [8.835, 9.25, 5.163], [2.907, 7.323, 11.806], [5.093, 9.937, 12.432], [10.26, 2.956, 8.804], [2.582, 0.539, 6.596], [6.294, 7.138, 6.654], [3.045, 8.916, 9.848], [7.734, 7.048, 5.973], [4.569, 5.731, 13.022], [8.225, 3.591, 10.476], [8.445, 3.988, 12.058], [7.206, 4.882, 12.641], [2.004, 4.936, 12.439], [3.541, 1.256, 12.464], [10.331, 5.324, 7.585], [3.608, 3.27, 10.51], [0.8, 5.015, 10.071], [8.811, 2.556, 9.359], [5.185, 3.243, 12.612], [3.7, 4.014, 5.906], [5.881, 8.656, 9.174], [3.614, 10.256, 14.338], [1.296, 7.443, 22.426], [4.794, 0.76, 23.953], [-0.454, 1.073, 22.127], [4.793, 3.567, 23.891], [1.354, 2.314, 20.278], [8.297, 2.193, 22.42], [7.25, 3.731, 16.218], [0.288, 9.73, 17.983], [1.294, 0.76, 23.948], [2.915, 3.645, 19.779], [6.97, 2.833, 17.995], [4.798, 8.82, 23.899], [4.797, 7.444, 22.43], [1.047, 3.335, 16.052], [3.233, 10.572, 18.736], [3.047, 10.108, 23.525], [1.185, 4.842, 19.98], [-0.452, 10.11, 23.523], [9.985, 7.16, 18.411], [3.046, 1.074, 22.133], [8.296, 6.008, 23.95], [4.791, 6.006, 23.953], [6.55, 8.852, 21.948], [1.32, 0.824, 18.66], [-0.454, 6.326, 22.131], [8.11, 1.072, 18.577], [4.795, 8.036, 20.191], [1.294, 6.006, 23.946], [3.046, 6.327, 22.13], [1.292, 3.567, 23.886], [6.545, 6.328, 22.138], [8.216, 2.368, 20.304], [3.039, 3.596, 21.936], [-0.457, 4.856, 23.515], [6.25, 0.237, 18.941], [-0.454, 8.847, 21.945], [7.66, 5.56, 16.807], [-0.414, 3.58, 19.715], [3.042, 4.857, 23.517], [4.795, 2.192, 22.424], [8.467, 4.812, 19.727], [6.589, 7.86, 18.218], [6.547, 10.11, 23.529], [4.774, 2.85, 20.187], [1.295, 2.192, 22.417], [6.687, 9.048, 19.839], [1.299, 8.818, 23.894], [8.294, 3.568, 23.889], [-0.459, 3.598, 21.932], [1.363, 6.245, 18.467], [4.759, 6.75, 18.307], [-0.355, 8.802, 19.706], [8.555, 10.069, 19.791], [6.544, 3.601, 21.938], [6.546, 1.078, 22.139], [8.298, 8.819, 23.902], [1.844, 1.128, 16.501], [2.462, 2.772, 17.957], [6.544, 4.858, 23.522], [6.616, 3.704, 19.845], [2.906, 8.987, 19.844], [8.251, 7.648, 20.298], [8.301, 0.761, 23.95], [8.078, 6.376, 18.509], [1.193, 10.101, 20.286], [3.355, 5.308, 18.774], [1.528, 6.447, 16.418], [10.02, 1.961, 18.462], [3.054, 8.85, 21.943], [7.021, 1.836, 15.301], [8.297, 7.446, 22.431], [2.364, 6.812, 14.257], [4.06, 0.115, 13.14], [8.099, 0.314, 16.755], [6.07, 5.477, 19.204], [4.711, 0.962, 16.657], [4.436, 5.042, 15.872], [1.619, 0.63, 10.58], [1.809, 2.468, 16.75], [-0.026, 4.55, 17.806], [9.227, 3.532, 15.984], [1.34, 7.553, 20.224], [2.325, 6.046, 15.434], [-0.125, 3.834, 16.608], [5.272, 3.977, 15.8], [8.868, 0.483, 14.559], [2.949, 7.774, 18.232], [1.225, 9.431, 15.31], [4.798, 6.24, 16.429], [7.981, 0.898, 15.543]]}, "run_times": ["melt and quench of 2 cells with the learned potential PET-MAD, 64 runs (163 atoms): 2,264 to 5,945 s each on 4 vCPUs (AMD EPYC, Intel Xeon).", "r²SCAN relaxation, 128 runs (163 atoms): 100 to 1,123 s each on 16 vCPUs (AMD EPYC, Intel Xeon).", "HSE06 single point, 4 runs (163 atoms): 363 to 443 s each on 16 vCPUs (AMD EPYC)."]}